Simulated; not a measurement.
{"material": "Al₀.₁₈₇₅Ga₀.₈₁₂₅N/In₀.₀₆₂₅Ga₀.₉₃₇₅N on GaN(0001)", "family": "junctions of wurtzite nitrides and oxides", "design": {"substrate": "GaN", "face": "0001", "first": "Al0.1875Ga0.8125N", "second": "In0.0625Ga0.9375N"}, "junction": "Al₀.₁₈₇₅Ga₀.₈₁₂₅N/In₀.₀₆₂₅Ga₀.₉₃₇₅N on GaN(0001)", "substrate": "GaN", "face": "0001", "method": "VASP. Each layer is strained to the substrate's lattice and relaxed in r²SCAN+rVV10. Its band edges are HSE06's, plus the shift that spin–orbit coupling gives the valence edge in r²SCAN. A superlattice of the two, relaxed in r²SCAN, lines them up. An alloy's conduction edge is the centre of its lowest unfolded valley.", "check_against_measurements": {"summary": "Against ten measured wurtzite junctions, all with GaN or ZnO as one side, changes in the barrier for holes were worse than predicting none. That comes from ScAlN on GaN, which missed a second-hand value (Jin et al., 2020, as quoted by Lonergan et al., 2026) by 0.79 eV. Our DFT code gives the same barrier within 0.01, and the cause is unchecked. Scandium was left out of these rules after that was seen. The other nine missed by 0.07 on average, where their measured barriers average only 0.11 and none is over 0.25, so they miss the bar too. Of four barriers for electrons, two came out at about half the measured value, and one at over twice it. Larger barriers are unchecked, and the gaps weren't scored.", "properties": {"barrier for electrons": {"bar": "missed, with only four measured junctions against the six needed, which were 0.18 eV off on barriers that average 0.33", "least_change_taken_as_resolved": "0.35 eV"}, "barrier for holes": {"bar": "missed, with an error in a change of 0.25 eV, or 0.09 without one junction with scandium, where predicting no change has 0.17 and the bar is half of that", "least_change_taken_as_resolved": "0.35 eV"}}, "failed": {"barrier for holes, counting one junction with scandium, which was then left out of the family": "an error in a change of 0.25 eV, against a bar of 0.09 and 0.17 for predicting no change"}}, "limits": "The atoms are at rest and the interfaces abrupt. Each layer is taken as coherent and uniform, whether or not it could be grown so. This method's gaps are mostly too small, by up to about 0.3 eV in cubic III–V compounds, 0.5 in cubic II–VI ones and 0.9 in ZnO, so it can close a narrow gap that is really open. On this polar face the layers' polarisation gives them fields. The barriers are the steps at the interfaces, without those. An alloy's small cell can split its top valence bands without any strain, which lifts its valence edge. The small cell also mixes the valleys, so the conduction edge can lie 0.3 eV above the cell's lowest level, and is then uncertain by about 0.1. The line-up is the mean over two cuts of the alloy's cell, of which the first is shown.", "definition": "A barrier is the step in energy that a carrier meets in passing from the first layer into the second, as the mean of the superlattice's two interfaces. For electrons it is the second layer's conduction edge less the first's, and for holes the first layer's valence edge less the second's.", "barriers_eV": {"HSE06": {"electrons": -0.386, "holes": -0.226}, "HSE06 with spin–orbit coupling": {"electrons": -0.386, "holes": -0.224}}, "alignment_as_calculated": "of type I, with both carriers in the second layer, though its smaller barrier is near enough to zero for the method's error to change the type", "fields_along_0001_in_the_superlattices_layers_MV_per_cm": [1.2, -1.4], "first_layer": {"material": "Al0.1875Ga0.8125N", "cell": "one special quasirandom structure of 32 atoms", "unstrained_a_by_Vegards_law_A": 3.167, "mean_strain_in_plane_percent": 0.47, "strain_along_growth_axis_percent": -0.15, "mean_tensile_stress_in_plane_GPa": 2.3, "mean_bond_lengths_A": {"Al–N": 1.901, "Ga–N": 1.951}, "band_gap_eV": {"HSE06": 3.575, "HSE06 with spin–orbit coupling": 3.572}, "HSE06_valleys_above_conduction_edge_eV": {"Γ": [0.0], "U": [1.95, 1.97, 1.95], "K": [2.77], "M": [2.78, 2.81, 2.78]}, "r2SCAN_splitting_of_top_two_valence_bands_by_strain_and_the_cells_low_symmetry_eV": 0.005, "structure_before_relaxing": {"cell_A": [[6.364, 0.0, 0.0], [-3.182, 5.511, 0.0], [0.0, 0.0, 10.255]], "symbols": ["Al", "N", "Ga", "N", "Ga", "N", "Ga", "N", "Ga", "N", "Ga", "N", "Ga", "N", "Ga", "N", "Al", "N", "Ga", "N", "Ga", "N", "Ga", "N", "Ga", "N", "Al", "N", "Ga", "N", "Ga", "N"], "positions_A": [[0.0, 1.837, 1.282], [0.0, 1.837, 3.205], [1.591, 0.919, 3.846], [1.591, 0.919, 0.641], [0.0, 1.837, 6.409], [0.0, 1.837, 8.332], [1.591, 0.919, 8.973], [1.591, 0.919, 5.768], [-1.591, 4.593, 1.282], [-1.591, 4.593, 3.205], [0.0, 3.674, 3.846], [0.0, 3.674, 0.641], [-1.591, 4.593, 6.409], [-1.591, 4.593, 8.332], [0.0, 3.674, 8.973], [0.0, 3.674, 5.768], [3.182, 1.837, 1.282], [3.182, 1.837, 3.205], [4.773, 0.919, 3.846], [4.773, 0.919, 0.641], [3.182, 1.837, 6.409], [3.182, 1.837, 8.332], [4.773, 0.919, 8.973], [4.773, 0.919, 5.768], [1.591, 4.593, 1.282], [1.591, 4.593, 3.205], [3.182, 3.674, 3.846], [3.182, 3.674, 0.641], [1.591, 4.593, 6.409], [1.591, 4.593, 8.332], [3.182, 3.674, 8.973], [3.182, 3.674, 5.768]]}, "structure_after_relaxing": {"cell_A": [[6.364, 0.0, 0.0], [-3.182, 5.511, 0.0], [0.0, 0.0, 10.269]], "symbols": ["Al", "N", "Ga", "N", "Ga", "N", "Ga", "N", "Ga", "N", "Ga", "N", "Ga", "N", "Ga", "N", "Al", "N", "Ga", "N", "Ga", "N", "Ga", "N", "Ga", "N", "Al", "N", "Ga", "N", "Ga", "N"], "positions_A": [[-0.0, 1.835, 1.272], [-0.0, 1.837, 3.161], [1.592, 0.925, 3.822], [1.594, 0.958, 0.695], [0.0, 1.835, 6.41], [-0.0, 1.834, 8.36], [1.593, 0.921, 8.998], [1.591, 0.921, 5.773], [-1.593, 4.591, 1.283], [-1.626, 4.573, 3.236], [-0.0, 3.668, 3.833], [0.0, 3.636, 0.672], [-1.598, 4.591, 6.399], [-1.593, 4.596, 8.357], [-0.0, 3.674, 8.986], [0.0, 3.672, 5.783], [3.182, 1.838, 1.283], [3.182, 1.879, 3.182], [4.772, 0.925, 3.822], [4.77, 0.958, 0.695], [3.182, 1.842, 6.401], [3.182, 1.837, 8.351], [4.771, 0.921, 8.998], [4.773, 0.921, 5.773], [1.593, 4.591, 1.283], [1.626, 4.573, 3.236], [3.182, 3.668, 3.828], [3.182, 3.633, 0.667], [1.598, 4.591, 6.399], [1.593, 4.596, 8.357], [3.182, 3.672, 8.988], [3.182, 3.671, 5.726]]}}, "second_layer": {"material": "In0.0625Ga0.9375N", "cell": "one special quasirandom structure of 32 atoms", "unstrained_a_by_Vegards_law_A": 3.204, "mean_strain_in_plane_percent": -0.69, "strain_along_growth_axis_percent": 0.42, "mean_tensile_stress_in_plane_GPa": -3.1, "mean_bond_lengths_A": {"Ga–N": 1.945, "In–N": 2.089}, "band_gap_eV": {"HSE06": 2.964, "HSE06 with spin–orbit coupling": 2.962}, "HSE06_valleys_above_conduction_edge_eV": {"Γ": [0.0], "U": [2.26, 2.26, 2.26], "K": [3.16], "M": [3.35, 3.35, 3.35]}, "r2SCAN_splitting_of_top_two_valence_bands_by_strain_and_the_cells_low_symmetry_eV": 0.008, "structure_before_relaxing": {"cell_A": [[6.364, 0.0, 0.0], [-3.182, 5.511, 0.0], [0.0, 0.0, 10.471]], "symbols": ["In", "N", "Ga", "N", "Ga", "N", "Ga", "N", "Ga", "N", "Ga", "N", "Ga", "N", "Ga", "N", "Ga", "N", "Ga", "N", "Ga", "N", "Ga", "N", "Ga", "N", "Ga", "N", "Ga", "N", "Ga", "N"], "positions_A": [[0.0, 1.837, 1.309], [0.0, 1.837, 3.272], [1.591, 0.919, 3.927], [1.591, 0.919, 0.654], [0.0, 1.837, 6.544], [0.0, 1.837, 8.508], [1.591, 0.919, 9.162], [1.591, 0.919, 5.89], [-1.591, 4.593, 1.309], [-1.591, 4.593, 3.272], [0.0, 3.674, 3.927], [0.0, 3.674, 0.654], [-1.591, 4.593, 6.544], [-1.591, 4.593, 8.508], [0.0, 3.674, 9.162], [0.0, 3.674, 5.89], [3.182, 1.837, 1.309], [3.182, 1.837, 3.272], [4.773, 0.919, 3.927], [4.773, 0.919, 0.654], [3.182, 1.837, 6.544], [3.182, 1.837, 8.508], [4.773, 0.919, 9.162], [4.773, 0.919, 5.89], [1.591, 4.593, 1.309], [1.591, 4.593, 3.272], [3.182, 3.674, 3.927], [3.182, 3.674, 0.654], [1.591, 4.593, 6.544], [1.591, 4.593, 8.508], [3.182, 3.674, 9.162], [3.182, 3.674, 5.89]]}, "structure_after_relaxing": {"cell_A": [[6.364, 0.0, 0.0], [-3.182, 5.511, 0.0], [0.0, 0.0, 10.472]], "symbols": ["In", "N", "Ga", "N", "Ga", "N", "Ga", "N", "Ga", "N", "Ga", "N", "Ga", "N", "Ga", "N", "Ga", "N", "Ga", "N", "Ga", "N", "Ga", "N", "Ga", "N", "Ga", "N", "Ga", "N", "Ga", "N"], "positions_A": [[0.0, 1.837, 1.336], [-0.0, 1.837, 3.447], [1.608, 0.909, 3.969], [1.684, 0.865, 0.591], [0.0, 1.837, 6.544], [0.0, 1.837, 8.511], [1.604, 0.911, 9.129], [1.599, 0.914, 5.917], [-1.582, 4.598, 1.297], [-1.587, 4.595, 3.269], [-0.0, 3.694, 3.969], [0.0, 3.781, 0.591], [-1.599, 4.588, 6.548], [-1.602, 4.587, 8.492], [-0.0, 3.69, 9.129], [0.0, 3.684, 5.917], [3.182, 1.827, 1.297], [3.182, 1.832, 3.269], [4.756, 0.909, 3.969], [4.68, 0.865, 0.591], [3.182, 1.846, 6.548], [3.182, 1.85, 8.492], [4.76, 0.911, 9.129], [4.765, 0.914, 5.917], [1.582, 4.598, 1.297], [1.587, 4.595, 3.269], [3.182, 3.674, 3.913], [3.182, 3.674, 0.661], [1.599, 4.588, 6.548], [1.602, 4.587, 8.492], [3.182, 3.674, 9.166], [3.182, 3.674, 5.872]]}}, "superlattice_before_relaxing": {"cell_A": [[6.364, 0.0, 0.0], [-3.182, 5.511, 0.0], [0.0, 0.0, 31.111]], "symbols": ["Al", "N", "Ga", "N", "Ga", "N", "Ga", "N", "Ga", "N", "Ga", "N", "Ga", "N", "Ga", "N", "Al", "N", "Ga", "N", "Ga", "N", "Ga", "N", "Ga", "N", "Al", "N", "Ga", "N", "Ga", "N", "Al", "N", "Ga", "N", "Ga", "N", "Ga", "N", "Al", "N", "Ga", "N", "Ga", "N", "Al", "N", "In", "N", "Ga", "N", "Ga", "N", "Ga", "N", "Ga", "N", "Ga", "N", "Ga", "N", "Ga", "N", "Ga", "N", "Ga", "N", "Ga", "N", "Ga", "N", "Ga", "N", "Ga", "N", "Ga", "N", "Ga", "N", "In", "N", "Ga", "N", "Ga", "N", "Ga", "N", "Ga", "N", "Ga", "N", "Ga", "N", "Ga", "N"], "positions_A": [[-0.0, 1.835, 1.272], [-0.0, 1.837, 3.161], [1.592, 0.925, 3.822], [1.594, 0.958, 0.695], [0.0, 1.835, 6.41], [-0.0, 1.834, 8.36], [1.593, 0.921, 8.998], [1.591, 0.921, 5.773], [-1.593, 4.591, 1.283], [-1.626, 4.573, 3.236], [-0.0, 3.668, 3.833], [0.0, 3.636, 0.672], [-1.598, 4.591, 6.399], [-1.593, 4.596, 8.357], [-0.0, 3.674, 8.986], [-0.0, 3.672, 5.783], [3.182, 1.838, 1.283], [3.182, 1.879, 3.182], [4.772, 0.925, 3.822], [4.77, 0.958, 0.695], [3.182, 1.842, 6.401], [3.182, 1.837, 8.351], [4.771, 0.921, 8.998], [4.773, 0.921, 5.773], [1.593, 4.591, 1.283], [1.626, 4.573, 3.236], [3.182, 3.668, 3.828], [3.182, 3.633, 0.667], [1.598, 4.591, 6.399], [1.593, 4.596, 8.357], [3.182, 3.672, 8.988], [3.182, 3.671, 5.726], [-0.0, 1.835, 11.54], [-0.0, 1.837, 13.43], [1.592, 0.925, 14.09], [1.594, 0.958, 10.963], [-1.593, 4.591, 11.552], [-1.626, 4.573, 13.505], [-0.0, 3.668, 14.102], [0.0, 3.636, 10.941], [3.182, 1.838, 11.552], [3.182, 1.879, 13.45], [4.772, 0.925, 14.09], [4.77, 0.958, 10.963], [1.593, 4.591, 11.552], [1.626, 4.573, 13.505], [3.182, 3.668, 14.097], [3.182, 3.633, 10.936], [0.0, 1.837, 16.739], [0.0, 1.837, 18.85], [1.608, 0.909, 19.372], [1.684, 0.865, 15.994], [0.0, 1.837, 21.947], [0.0, 1.837, 23.914], [1.604, 0.911, 24.532], [1.599, 0.914, 21.32], [-1.582, 4.598, 16.7], [-1.587, 4.595, 18.672], [-0.0, 3.694, 19.372], [0.0, 3.781, 15.994], [-1.599, 4.588, 21.951], [-1.602, 4.587, 23.895], [-0.0, 3.69, 24.532], [0.0, 3.684, 21.32], [3.182, 1.827, 16.7], [3.182, 1.832, 18.672], [4.756, 0.909, 19.372], [4.68, 0.865, 15.994], [3.182, 1.846, 21.951], [3.182, 1.85, 23.895], [4.76, 0.911, 24.532], [4.765, 0.914, 21.32], [1.582, 4.598, 16.7], [1.587, 4.595, 18.672], [3.182, 3.674, 19.316], [3.182, 3.674, 16.064], [1.599, 4.588, 21.951], [1.602, 4.587, 23.895], [3.182, 3.674, 24.569], [3.182, 3.674, 21.275], [0.0, 1.837, 27.211], [0.0, 1.837, 29.322], [1.608, 0.909, 29.844], [1.684, 0.865, 26.466], [-1.582, 4.598, 27.173], [-1.587, 4.595, 29.144], [-0.0, 3.694, 29.844], [0.0, 3.781, 26.466], [3.182, 1.827, 27.173], [3.182, 1.832, 29.144], [4.756, 0.909, 29.844], [4.68, 0.865, 26.466], [1.582, 4.598, 27.173], [1.587, 4.595, 29.144], [3.182, 3.674, 29.788], [3.182, 3.674, 26.536]]}, "superlattice_after_relaxing": {"cell_A": [[6.364, 0.0, 0.0], [-3.182, 5.511, 0.0], [0.0, 0.0, 31.111]], "symbols": ["Al", "N", "Ga", "N", "Ga", "N", "Ga", "N", "Ga", "N", "Ga", "N", "Ga", "N", "Ga", "N", "Al", "N", "Ga", "N", "Ga", "N", "Ga", "N", "Ga", "N", "Al", "N", "Ga", "N", "Ga", "N", "Al", "N", "Ga", "N", "Ga", "N", "Ga", "N", "Al", "N", "Ga", "N", "Ga", "N", "Al", "N", "In", "N", "Ga", "N", "Ga", "N", "Ga", "N", "Ga", "N", "Ga", "N", "Ga", "N", "Ga", "N", "Ga", "N", "Ga", "N", "Ga", "N", "Ga", "N", "Ga", "N", "Ga", "N", "Ga", "N", "Ga", "N", "In", "N", "Ga", "N", "Ga", "N", "Ga", "N", "Ga", "N", "Ga", "N", "Ga", "N", "Ga", "N"], "positions_A": [[0.0, 1.835, 1.253], [0.0, 1.837, 3.146], [1.59, 0.926, 3.816], [1.603, 0.951, 0.698], [0.0, 1.834, 6.41], [0.0, 1.833, 8.357], [1.592, 0.921, 9.0], [1.59, 0.921, 5.767], [-1.598, 4.588, 1.288], [-1.629, 4.57, 3.236], [0.0, 3.665, 3.827], [0.0, 3.647, 0.677], [-1.596, 4.591, 6.396], [-1.591, 4.596, 8.352], [0.0, 3.673, 8.987], [0.0, 3.67, 5.776], [3.182, 1.84, 1.284], [3.182, 1.883, 3.178], [4.774, 0.926, 3.816], [4.761, 0.951, 0.698], [3.182, 1.839, 6.398], [3.182, 1.834, 8.346], [4.772, 0.921, 9.0], [4.774, 0.921, 5.767], [1.598, 4.588, 1.288], [1.629, 4.57, 3.235], [3.182, 3.667, 3.834], [3.182, 3.63, 0.639], [1.596, 4.591, 6.396], [1.592, 4.596, 8.352], [3.182, 3.671, 8.979], [3.182, 3.67, 5.727], [-0.0, 1.835, 11.55], [-0.0, 1.838, 13.444], [1.607, 0.918, 14.079], [1.592, 0.958, 10.962], [-1.598, 4.588, 11.546], [-1.634, 4.569, 13.492], [-0.0, 3.686, 14.088], [-0.0, 3.634, 10.94], [3.182, 1.842, 11.544], [3.182, 1.888, 13.436], [4.757, 0.918, 14.079], [4.772, 0.958, 10.962], [1.598, 4.588, 11.546], [1.634, 4.569, 13.492], [3.182, 3.667, 14.108], [3.182, 3.631, 10.921], [-0.0, 1.835, 16.753], [-0.0, 1.838, 18.863], [1.609, 0.909, 19.376], [1.685, 0.868, 16.012], [-0.0, 1.838, 21.946], [-0.0, 1.838, 23.917], [1.604, 0.911, 24.531], [1.6, 0.914, 21.326], [-1.59, 4.595, 16.699], [-1.59, 4.595, 18.676], [-0.0, 3.696, 19.373], [-0.0, 3.779, 16.018], [-1.598, 4.589, 21.954], [-1.601, 4.587, 23.9], [-0.0, 3.69, 24.534], [-0.0, 3.686, 21.324], [3.182, 1.836, 16.707], [3.182, 1.836, 18.681], [4.755, 0.909, 19.376], [4.679, 0.868, 16.012], [3.182, 1.847, 21.954], [3.182, 1.85, 23.9], [4.76, 0.911, 24.531], [4.764, 0.914, 21.326], [1.59, 4.595, 16.699], [1.59, 4.595, 18.676], [3.182, 3.676, 19.325], [3.182, 3.671, 16.023], [1.598, 4.589, 21.954], [1.601, 4.587, 23.9], [3.182, 3.675, 24.57], [3.182, 3.675, 21.284], [0.0, 1.836, 27.212], [0.0, 1.834, 29.326], [1.611, 0.911, 29.851], [1.683, 0.865, 26.468], [-1.582, 4.6, 27.174], [-1.588, 4.598, 29.151], [0.0, 3.693, 29.841], [-0.0, 3.781, 26.472], [3.182, 1.826, 27.17], [3.182, 1.831, 29.142], [4.753, 0.911, 29.851], [4.681, 0.865, 26.468], [1.582, 4.6, 27.174], [1.588, 4.598, 29.151], [3.182, 3.671, 29.79], [3.182, 3.675, 26.541]]}, "run_times": ["r²SCAN+rVV10 relaxation of a strained layer in VASP, 2 runs (32 atoms): 2,095 to 2,400 s each on 16 vCPUs (Intel Xeon).", "r²SCAN and HSE06 levels of a strained layer in VASP, 2 runs (32 atoms): 1,889 to 2,507 s each on 16 vCPUs (AMD EPYC, Intel Xeon).", "r²SCAN levels of a strained layer, without and with spin–orbit coupling, in VASP, 2 runs (32 atoms): 968 to 1,528 s each on 16 vCPUs (Intel Xeon).", "r²SCAN relaxation of the superlattice in VASP, 2 runs (96 atoms): 2,910 to 4,343 s each on 60 vCPUs (AMD EPYC, Intel Xeon)."]}